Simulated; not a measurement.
{"material": "amorphous Zr₀.₈Nb₀.₂O₂.₁ on GaN", "family": "amorphous insulators on GaN and silicon carbide", "design": {"channel": "GaN", "host": "Zr", "guest": "Nb", "share": 0.2, "nitrogen": 0}, "what": "one periodic stack of amorphous Zr₀.₈Nb₀.₂O₂.₁ and GaN(0001), with two interfaces", "formula": "Ga120Nb6Zr24H18N120O72", "method": "Quenched from the melt with the learned potential PET-MAD, and partly relaxed in r²SCAN with the channel's inner planes held. The barriers use this stack's line-up, HSE06 edges for the channel, and dielectric-dependent PBE0 edges for the vibrating glass. The channel is two mirrored halves, whose backs are capped with hydrogen and face each other across a gap.", "check_against_measurements": {"summary": "Barriers for holes were compared with 18 photoemission values from three groups, mostly of simple oxides on GaN. A change of insulator within one group's values was 0.63 eV off, against 1.03 eV for predicting no change, but among the metal oxides alone it was hardly better than predicting no change. Barriers for electrons failed the same check (1.6 eV off, no better than no change), and oxynitrides, the interface's own dipole and the other properties are unchecked.", "properties": {"barrier for holes": {"bar": "missed, with an error in a change of 0.63 eV, where 0.5 was allowed and predicting no change gives 1.03", "least_change_taken_as_resolved": "0.65 eV"}}, "failed": {"barrier for electrons": "an error in a change of 1.63 eV, against a bar of 0.50 and 1.60 for predicting no change"}}, "known_limit": "Against 12 measured cases on GaN and SiC, ten of this method's conduction edges were within about 0.8 eV, as often high as low. MgO's was about 3 eV too low, and that of an oxide of Al and Ti 1.5 eV too high. So a change in the barrier for electrons between insulators was no better than predicting none.", "caveats": ["By our own rule, a cell is partly crystallised if its cations' strongest Bragg peak is over half a perfect crystal's. Glassy ones have 0.15 to 0.4 of it, and some lie between.", "The hybrid's gaps of these glasses can miss those of real films by about 2 eV either way. Silica's is 9.9 eV against a measured 8.9 (Afanas'ev and Stesmans, 2000), and MgO's barriers on GaN are 2.3 eV for holes and 0.1 for electrons, against a measured 1.2 and 2.8 (Supardan and colleagues, 2019)."], "against_photoemission": "This very pair wasn't compared. In the check's ZrO₂ on GaN, the insulator's conduction edge over the channel's valence edge is 0.32 eV below one group's measured value, and the barrier for holes is 0.75 eV above one group's measured value. This design may miss by another amount.", "quench_ps": 13.8, "partly_crystallised": false, "strongest_bragg_peak_of_the_cations": 0.356, "barriers_ev": {"electrons": 0.941, "holes": 1.178}, "r2scan_gap_at_one_k_point_ev": 2.334, "largest_force_left_ev_angstrom": 0.122, "structure_from_learned_potential": {"lattice_angstrom": [[9.567, 5.524, 0.0], [-9.567, 5.524, 0.0], [0.0, 0.0, 44.51]], "sites_fractional": [["Ga", 0.0043, 0.5048, 0.6308], ["Ga", 0.1724, 0.834, 0.6303], ["Ga", 0.0087, 0.0054, 0.63], ["Ga", 0.1786, 0.3383, 0.6294], ["Ga", 0.3381, 0.6656, 0.6299], ["Ga", 0.3401, 0.1652, 0.6309], ["Ga", 0.5241, 0.5018, 0.6342], ["Ga", 0.6744, 0.8376, 0.6313], ["Ga", 0.5085, 0.0043, 0.6311], ["Ga", 0.6703, 0.3309, 0.6291], ["Ga", 0.8405, 0.6744, 0.6285], ["Ga", 0.8427, 0.17, 0.6295], ["N", 0.1719, 0.6681, 0.6154], ["N", 0.3394, 0.9993, 0.6162], ["N", 0.1749, 0.1692, 0.6154], ["N", 0.3509, 0.5037, 0.6176], ["N", 0.5054, 0.8351, 0.6174], ["N", 0.5036, 0.3304, 0.616], ["N", 0.6734, 0.6731, 0.6158], ["N", 0.8407, 0.0012, 0.6159], ["N", 0.6735, 0.1664, 0.6148], ["N", 0.8365, 0.5027, 0.6158], ["N", 0.0095, 0.8396, 0.6152], ["N", 0.0106, 0.3406, 0.6165], ["Ga", 0.167, 0.6669, 0.572], ["Ga", 0.3341, 0.0, 0.5724], ["Ga", 0.1678, 0.1666, 0.572], ["Ga", 0.3368, 0.5007, 0.573], ["Ga", 0.5009, 0.8339, 0.5728], ["Ga", 0.5, 0.3333, 0.5724], ["Ga", 0.6666, 0.6671, 0.5723], ["Ga", 0.8341, 0.9996, 0.5722], ["Ga", 0.6671, 0.1663, 0.5717], ["Ga", 0.8338, 0.5002, 0.5721], ["Ga", 0.0016, 0.8345, 0.5718], ["Ga", 0.0014, 0.3346, 0.5724], ["N", 0.0, 0.5, 0.5576], ["N", 0.1667, 0.8333, 0.5576], ["N", 0.0, 0.0, 0.5576], ["N", 0.1667, 0.3333, 0.5576], ["N", 0.3333, 0.6667, 0.5576], ["N", 0.3333, 0.1667, 0.5576], ["N", 0.5, 0.5, 0.5576], ["N", 0.6667, 0.8333, 0.5576], ["N", 0.5, 0.0, 0.5576], ["N", 0.6667, 0.3333, 0.5576], ["N", 0.8333, 0.6667, 0.5576], ["N", 0.8333, 0.1667, 0.5576], ["Ga", 0.0, 0.5, 0.5137], ["Ga", 0.1667, 0.8333, 0.5137], ["Ga", 0.0, 0.0, 0.5137], ["Ga", 0.1667, 0.3333, 0.5137], ["Ga", 0.3333, 0.6667, 0.5137], ["Ga", 0.3333, 0.1667, 0.5137], ["Ga", 0.5, 0.5, 0.5137], ["Ga", 0.6667, 0.8333, 0.5137], ["Ga", 0.5, 0.0, 0.5137], ["Ga", 0.6667, 0.3333, 0.5137], ["Ga", 0.8333, 0.6667, 0.5137], ["Ga", 0.8333, 0.1667, 0.5137], ["N", 0.1667, 0.6667, 0.4993], ["N", 0.3333, 1.0, 0.4993], ["N", 0.1667, 0.1667, 0.4993], ["N", 0.3333, 0.5, 0.4993], ["N", 0.5, 0.8333, 0.4993], ["N", 0.5, 0.3333, 0.4993], ["N", 0.6667, 0.6667, 0.4993], ["N", 0.8333, 1.0, 0.4993], ["N", 0.6667, 0.1667, 0.4993], ["N", 0.8333, 0.5, 0.4993], ["N", 0.0, 0.8333, 0.4993], ["N", 1.0, 0.3333, 0.4993], ["Ga", 0.1667, 0.6667, 0.4553], ["Ga", 0.3333, 1.0, 0.4553], ["Ga", 0.1667, 0.1667, 0.4553], ["Ga", 0.3333, 0.5, 0.4553], ["Ga", 0.5, 0.8333, 0.4553], ["Ga", 0.5, 0.3333, 0.4553], ["Ga", 0.6667, 0.6667, 0.4553], ["Ga", 0.8333, 1.0, 0.4553], ["Ga", 0.6667, 0.1667, 0.4553], ["Ga", 0.8333, 0.5, 0.4553], ["Ga", 0.0, 0.8333, 0.4553], ["Ga", 1.0, 0.3333, 0.4553], ["N", 0.0, 0.5, 0.4409], ["N", 0.1667, 0.8333, 0.4409], ["N", 0.0, 0.0, 0.4409], ["N", 0.1667, 0.3333, 0.4409], ["N", 0.3333, 0.6667, 0.4409], ["N", 0.3333, 0.1667, 0.4409], ["N", 0.5, 0.5, 0.4409], ["N", 0.6667, 0.8333, 0.4409], ["N", 0.5, 0.0, 0.4409], ["N", 0.6667, 0.3333, 0.4409], ["N", 0.8333, 0.6667, 0.4409], ["N", 0.8333, 0.1667, 0.4409], ["Ga", 0.0, 0.5, 0.397], ["Ga", 0.1667, 0.8333, 0.397], ["Ga", 0.0, 0.0, 0.397], ["Ga", 0.1667, 0.3333, 0.397], ["Ga", 0.3333, 0.6667, 0.397], ["Ga", 0.3333, 0.1667, 0.397], ["Ga", 0.5, 0.5, 0.397], ["Ga", 0.6667, 0.8333, 0.397], ["Ga", 0.5, 0.0, 0.397], ["Ga", 0.6667, 0.3333, 0.397], ["Ga", 0.8333, 0.6667, 0.397], ["Ga", 0.8333, 0.1667, 0.397], ["N", 0.1667, 0.6667, 0.3826], ["N", 0.3333, 1.0, 0.3826], ["N", 0.1667, 0.1667, 0.3826], ["N", 0.3333, 0.5, 0.3826], ["N", 0.5, 0.8333, 0.3826], ["N", 0.5, 0.3333, 0.3826], ["N", 0.6667, 0.6667, 0.3826], ["N", 0.8333, 1.0, 0.3826], ["N", 0.6667, 0.1667, 0.3826], ["N", 0.8333, 0.5, 0.3826], ["N", 0.0, 0.8333, 0.3826], ["N", 1.0, 0.3333, 0.3826], ["H", 0.3333, 1.0, 0.3597], ["H", 0.1667, 0.1667, 0.3597], ["H", 0.3333, 0.5, 0.3597], ["H", 0.5, 0.8333, 0.3597], ["H", 0.6667, 0.6667, 0.3597], ["H", 0.6667, 0.1667, 0.3597], ["H", 0.8333, 0.5, 0.3597], ["H", 0.0, 0.8333, 0.3597], ["H", 1.0, 0.3333, 0.3597], ["Ga", 0.9974, 0.5018, 0.0003], ["Ga", 0.1692, 0.8352, 0.9982], ["Ga", 0.0039, 0.0003, 0.0006], ["Ga", 0.1625, 0.3324, 0.9994], ["Ga", 0.3342, 0.6676, 0.0009], ["Ga", 0.3325, 0.1678, 0.0012], ["Ga", 0.5009, 0.5013, 0.0068], ["Ga", 0.6717, 0.8421, 0.9976], ["Ga", 0.4995, 0.9991, 0.9979], ["Ga", 0.6668, 0.3362, 0.9986], ["Ga", 0.8374, 0.6694, 0.0009], ["Ga", 0.8328, 0.169, 0.0007], ["N", 0.1657, 0.6677, 0.014], ["N", 0.3356, 0.0006, 0.0139], ["N", 0.1662, 0.1693, 0.0149], ["N", 0.3323, 0.4988, 0.0143], ["N", 0.5043, 0.8355, 0.0138], ["N", 0.5006, 0.3345, 0.0149], ["N", 0.668, 0.672, 0.0131], ["N", 0.8371, 0.0031, 0.0142], ["N", 0.663, 0.1677, 0.0134], ["N", 0.8312, 0.5011, 0.0151], ["N", 0.0039, 0.8335, 0.015], ["N", 0.9981, 0.336, 0.0151], ["Ga", 0.1658, 0.6671, 0.058], ["Ga", 0.3338, 0.9991, 0.0578], ["Ga", 0.1662, 0.167, 0.0584], ["Ga", 0.3313, 0.4995, 0.0589], ["Ga", 0.5014, 0.8345, 0.0577], ["Ga", 0.5004, 0.3319, 0.0591], ["Ga", 0.6687, 0.6696, 0.0586], ["Ga", 0.8341, 0.0006, 0.058], ["Ga", 0.6657, 0.1665, 0.0576], ["Ga", 0.8332, 0.4997, 0.0584], ["Ga", 0.0016, 0.8337, 0.0584], ["Ga", 0.9995, 0.3337, 0.0584], ["N", 0.0, 0.5, 0.0727], ["N", 0.1667, 0.8333, 0.0727], ["N", 0.0, 0.0, 0.0727], ["N", 0.1667, 0.3333, 0.0727], ["N", 0.3333, 0.6667, 0.0727], ["N", 0.3333, 0.1667, 0.0727], ["N", 0.5, 0.5, 0.0727], ["N", 0.6667, 0.8333, 0.0727], ["N", 0.5, 0.0, 0.0727], ["N", 0.6667, 0.3333, 0.0727], ["N", 0.8333, 0.6667, 0.0727], ["N", 0.8333, 0.1667, 0.0727], ["Ga", 0.0, 0.5, 0.1167], ["Ga", 0.1667, 0.8333, 0.1167], ["Ga", 0.0, 0.0, 0.1167], ["Ga", 0.1667, 0.3333, 0.1167], ["Ga", 0.3333, 0.6667, 0.1167], ["Ga", 0.3333, 0.1667, 0.1167], ["Ga", 0.5, 0.5, 0.1167], ["Ga", 0.6667, 0.8333, 0.1167], ["Ga", 0.5, 0.0, 0.1167], ["Ga", 0.6667, 0.3333, 0.1167], ["Ga", 0.8333, 0.6667, 0.1167], ["Ga", 0.8333, 0.1667, 0.1167], ["N", 0.1667, 0.6667, 0.1311], ["N", 0.3333, 1.0, 0.1311], ["N", 0.1667, 0.1667, 0.1311], ["N", 0.3333, 0.5, 0.1311], ["N", 0.5, 0.8333, 0.1311], ["N", 0.5, 0.3333, 0.1311], ["N", 0.6667, 0.6667, 0.1311], ["N", 0.8333, 1.0, 0.1311], ["N", 0.6667, 0.1667, 0.1311], ["N", 0.8333, 0.5, 0.1311], ["N", 0.0, 0.8333, 0.1311], ["N", 1.0, 0.3333, 0.1311], ["Ga", 0.1667, 0.6667, 0.1751], ["Ga", 0.3333, 1.0, 0.1751], ["Ga", 0.1667, 0.1667, 0.1751], ["Ga", 0.3333, 0.5, 0.1751], ["Ga", 0.5, 0.8333, 0.1751], ["Ga", 0.5, 0.3333, 0.1751], ["Ga", 0.6667, 0.6667, 0.1751], ["Ga", 0.8333, 1.0, 0.1751], ["Ga", 0.6667, 0.1667, 0.1751], ["Ga", 0.8333, 0.5, 0.1751], ["Ga", 0.0, 0.8333, 0.1751], ["Ga", 1.0, 0.3333, 0.1751], ["N", 0.0, 0.5, 0.1894], ["N", 0.1667, 0.8333, 0.1894], ["N", 0.0, 0.0, 0.1894], ["N", 0.1667, 0.3333, 0.1894], ["N", 0.3333, 0.6667, 0.1894], ["N", 0.3333, 0.1667, 0.1894], ["N", 0.5, 0.5, 0.1894], ["N", 0.6667, 0.8333, 0.1894], ["N", 0.5, 0.0, 0.1894], ["N", 0.6667, 0.3333, 0.1894], ["N", 0.8333, 0.6667, 0.1894], ["N", 0.8333, 0.1667, 0.1894], ["Ga", 0.0, 0.5, 0.2334], ["Ga", 0.1667, 0.8333, 0.2334], ["Ga", 0.0, 0.0, 0.2334], ["Ga", 0.1667, 0.3333, 0.2334], ["Ga", 0.3333, 0.6667, 0.2334], ["Ga", 0.3333, 0.1667, 0.2334], ["Ga", 0.5, 0.5, 0.2334], ["Ga", 0.6667, 0.8333, 0.2334], ["Ga", 0.5, 0.0, 0.2334], ["Ga", 0.6667, 0.3333, 0.2334], ["Ga", 0.8333, 0.6667, 0.2334], ["Ga", 0.8333, 0.1667, 0.2334], ["N", 0.1667, 0.6667, 0.2478], ["N", 0.3333, 1.0, 0.2478], ["N", 0.1667, 0.1667, 0.2478], ["N", 0.3333, 0.5, 0.2478], ["N", 0.5, 0.8333, 0.2478], ["N", 0.5, 0.3333, 0.2478], ["N", 0.6667, 0.6667, 0.2478], ["N", 0.8333, 1.0, 0.2478], ["N", 0.6667, 0.1667, 0.2478], ["N", 0.8333, 0.5, 0.2478], ["N", 0.0, 0.8333, 0.2478], ["N", 1.0, 0.3333, 0.2478], ["H", 0.3333, 1.0, 0.2707], ["H", 0.1667, 0.1667, 0.2707], ["H", 0.3333, 0.5, 0.2707], ["H", 0.5, 0.8333, 0.2707], ["H", 0.6667, 0.6667, 0.2707], ["H", 0.6667, 0.1667, 0.2707], ["H", 0.8333, 0.5, 0.2707], ["H", 0.0, 0.8333, 0.2707], ["H", 1.0, 0.3333, 0.2707], ["Zr", 0.3762, 0.0035, 0.7046], ["O", 0.9137, 0.5428, 0.7811], ["O", 0.2022, 0.3191, 0.6699], ["O", 0.34, 0.1473, 0.6729], ["O", 0.8779, 0.2238, 0.8476], ["O", 0.9031, 0.701, 0.9025], ["O", 0.0434, 0.0177, 0.6719], ["Zr", 0.9437, 0.1694, 0.8092], ["O", 0.3197, 0.1675, 0.9608], ["O", 0.6846, 0.8401, 0.6732], ["O", 0.3482, 0.1738, 0.7815], ["O", 0.2613, 0.0372, 0.8457], ["Zr", 0.2766, 0.5205, 0.8045], ["O", 0.1316, 0.5046, 0.7251], ["Nb", 0.8188, 0.6154, 0.8657], ["O", 0.9925, 0.7579, 0.8453], ["Zr", 0.79, 0.5084, 0.6899], ["O", 0.7069, 0.6919, 0.8501], ["O", 0.1827, 0.3755, 0.8366], ["O", 0.358, 0.3027, 0.7241], ["Zr", 0.3181, 0.7861, 0.9303], ["O", 0.8429, 0.6791, 0.9594], ["O", 0.5479, 0.0945, 0.731], ["Zr", 0.2019, 0.0291, 0.933], ["O", 0.0152, 0.971, 0.96], ["O", 0.5343, 0.1804, 0.8424], ["Zr", 0.7646, 0.2911, 0.873], ["O", 0.8991, 0.4242, 0.9042], ["O", 0.9705, 0.0376, 0.8432], ["Zr", 0.9834, 0.3364, 0.9355], ["O", 0.2947, 0.64, 0.6706], ["Zr", 0.5863, 0.7218, 0.8855], ["O", 0.9782, 0.6695, 0.7222], ["Zr", 0.655, 0.0288, 0.7662], ["O", 0.6962, 0.5012, 0.7299], ["O", 0.8742, 0.4952, 0.844], ["Zr", 0.2151, 0.2353, 0.7636], ["O", 0.8867, 0.7974, 0.7934], ["Nb", 0.4079, 0.1057, 0.8788], ["O", 0.6977, 0.4441, 0.887], ["Zr", 0.3888, 0.0629, 0.8084], ["O", 0.3305, 0.6713, 0.9607], ["O", 0.0886, 0.1763, 0.7271], ["O", 0.8288, 0.2204, 0.7775], ["Zr", 0.9791, 0.4162, 0.7574], ["O", 0.1291, 0.3353, 0.9597], ["O", 0.5017, 0.9751, 0.956], ["O", 0.0331, 0.0066, 0.9056], ["O", 0.475, 0.6723, 0.8161], ["O", 0.1942, 0.6102, 0.8425], ["Nb", 0.6868, 0.8292, 0.7144], ["O", 0.5254, 0.6469, 0.7158], ["O", 0.7692, 0.9229, 0.8971], ["Zr", 0.0614, 0.9371, 0.8203], ["O", 0.8194, 0.1739, 0.9591], ["O", 0.1953, 0.8538, 0.956], ["O", 0.8322, 0.1742, 0.9044], ["O", 0.6666, 0.371, 0.9584], ["Zr", 0.6634, 0.0136, 0.9283], ["Nb", 0.2101, 0.4926, 0.8748], ["Zr", 0.8459, 0.657, 0.7591], ["O", 0.0696, 0.0878, 0.7915], ["O", 0.5899, 0.1369, 0.8969], ["O", 0.8468, 0.1617, 0.6697], ["O", 0.4947, 0.9826, 0.7912], ["O", 0.7618, 0.9833, 0.8028], ["O", 0.5217, 0.0265, 0.6725], ["Zr", 0.5093, 0.4916, 0.7391], ["O", 0.1777, 0.8328, 0.6728], ["Nb", 0.1722, 0.6443, 0.6976], ["Nb", 0.2019, 0.1873, 0.6948], ["O", 0.7353, 0.0192, 0.7223], ["O", 0.618, 0.5009, 0.6688], ["Zr", 0.9546, 0.1089, 0.8823], ["O", 0.7033, 0.318, 0.6696], ["O", 0.1558, 0.5842, 0.7847], ["O", 0.3945, 0.5496, 0.8789], ["O", 0.0974, 0.3175, 0.8961], ["Zr", 0.6677, 0.7657, 0.8003], ["Zr", 0.8531, 0.8384, 0.931], ["O", 0.8441, 0.8137, 0.7256], ["O", 0.6206, 0.8268, 0.7598], ["Zr", 0.721, 0.1769, 0.6972], ["O", 0.0919, 0.3278, 0.7797], ["O", 0.1799, 0.8565, 0.8022], ["O", 0.6562, 0.659, 0.916], ["O", 0.196, 0.0072, 0.7193], ["O", 0.1971, 0.609, 0.9041], ["O", 0.8797, 0.7053, 0.6692], ["O", 0.2997, 0.9435, 0.9031], ["O", 0.9979, 0.5366, 0.6719], ["Zr", 0.0647, 0.6476, 0.8172], ["Zr", 0.0251, 0.851, 0.6982], ["O", 0.2994, 0.8081, 0.7193], ["O", 0.3611, 0.4444, 0.7727], ["O", 0.7147, 0.882, 0.9561], ["O", 0.3441, 0.1984, 0.9], ["O", 0.5014, 0.8341, 0.9058], ["Zr", 0.8072, 0.5089, 0.9325], ["O", 0.9642, 0.4898, 0.9588], ["O", 0.6468, 0.6016, 0.7748], ["O", 0.8398, 0.3548, 0.7223]]}, "structure_after_r2scan": {"lattice_angstrom": [[9.567, 5.524, 0.0], [-9.567, 5.524, 0.0], [0.0, 0.0, 44.51]], "sites_fractional": [["Ga", 0.0002, 0.5025, 0.6309], ["Ga", 0.1692, 0.8316, 0.6304], ["Ga", 0.0051, 0.0027, 0.6296], ["Ga", 0.1747, 0.336, 0.6294], ["Ga", 0.3337, 0.6626, 0.6304], ["Ga", 0.3365, 0.1633, 0.631], ["Ga", 0.5194, 0.4996, 0.6343], ["Ga", 0.6708, 0.8348, 0.6311], ["Ga", 0.5042, 0.0015, 0.6309], ["Ga", 0.667, 0.3277, 0.6283], ["Ga", 0.8379, 0.6726, 0.628], ["Ga", 0.8392, 0.1674, 0.6297], ["N", 0.1685, 0.6658, 0.6156], ["N", 0.336, 0.9975, 0.6163], ["N", 0.1718, 0.1673, 0.6155], ["N", 0.3471, 0.5016, 0.6179], ["N", 0.5016, 0.8322, 0.6176], ["N", 0.5007, 0.3287, 0.6161], ["N", 0.6703, 0.6703, 0.6158], ["N", 0.8373, 0.9991, 0.6159], ["N", 0.6702, 0.1633, 0.6148], ["N", 0.8332, 0.5004, 0.6157], ["N", 0.0071, 0.8376, 0.6152], ["N", 0.0069, 0.3382, 0.6167], ["Ga", 0.1667, 0.6666, 0.5721], ["Ga", 0.3337, 0.9999, 0.5724], ["Ga", 0.1676, 0.1665, 0.572], ["Ga", 0.3364, 0.5005, 0.5731], ["Ga", 0.5003, 0.8334, 0.5728], ["Ga", 0.4994, 0.333, 0.5724], ["Ga", 0.6661, 0.6668, 0.5723], ["Ga", 0.8337, 0.9995, 0.5722], ["Ga", 0.6667, 0.1658, 0.5717], ["Ga", 0.8335, 0.5, 0.5719], ["Ga", 0.0014, 0.8344, 0.5717], ["Ga", 0.0009, 0.3344, 0.5724], ["N", 0.0, 0.5, 0.5576], ["N", 0.1667, 0.8333, 0.5576], ["N", 0.0, 0.0, 0.5576], ["N", 0.1667, 0.3333, 0.5576], ["N", 0.3333, 0.6667, 0.5576], ["N", 0.3333, 0.1667, 0.5576], ["N", 0.5, 0.5, 0.5576], ["N", 0.6667, 0.8333, 0.5576], ["N", 0.5, 0.0, 0.5576], ["N", 0.6667, 0.3333, 0.5576], ["N", 0.8333, 0.6667, 0.5576], ["N", 0.8333, 0.1667, 0.5576], ["Ga", 0.0, 0.5, 0.5137], ["Ga", 0.1667, 0.8333, 0.5137], ["Ga", 0.0, 0.0, 0.5137], ["Ga", 0.1667, 0.3333, 0.5137], ["Ga", 0.3333, 0.6667, 0.5137], ["Ga", 0.3333, 0.1667, 0.5137], ["Ga", 0.5, 0.5, 0.5137], ["Ga", 0.6667, 0.8333, 0.5137], ["Ga", 0.5, 0.0, 0.5137], ["Ga", 0.6667, 0.3333, 0.5137], ["Ga", 0.8333, 0.6667, 0.5137], ["Ga", 0.8333, 0.1667, 0.5137], ["N", 0.1667, 0.6667, 0.4993], ["N", 0.3333, 1.0, 0.4993], ["N", 0.1667, 0.1667, 0.4993], ["N", 0.3333, 0.5, 0.4993], ["N", 0.5, 0.8333, 0.4993], ["N", 0.5, 0.3333, 0.4993], ["N", 0.6667, 0.6667, 0.4993], ["N", 0.8333, 1.0, 0.4993], ["N", 0.6667, 0.1667, 0.4993], ["N", 0.8333, 0.5, 0.4993], ["N", 0.0, 0.8333, 0.4993], ["N", 1.0, 0.3333, 0.4993], ["Ga", 0.1667, 0.6667, 0.4553], ["Ga", 0.3333, 1.0, 0.4553], ["Ga", 0.1667, 0.1667, 0.4553], ["Ga", 0.3333, 0.5, 0.4553], ["Ga", 0.5, 0.8333, 0.4553], ["Ga", 0.5, 0.3333, 0.4553], ["Ga", 0.6667, 0.6667, 0.4553], ["Ga", 0.8333, 1.0, 0.4553], ["Ga", 0.6667, 0.1667, 0.4553], ["Ga", 0.8333, 0.5, 0.4553], ["Ga", 0.0, 0.8333, 0.4553], ["Ga", 1.0, 0.3333, 0.4553], ["N", 0.0, 0.5, 0.4409], ["N", 0.1667, 0.8333, 0.4409], ["N", 0.0, 0.0, 0.4409], ["N", 0.1667, 0.3333, 0.4409], ["N", 0.3333, 0.6667, 0.4409], ["N", 0.3333, 0.1667, 0.4409], ["N", 0.5, 0.5, 0.4409], ["N", 0.6667, 0.8333, 0.4409], ["N", 0.5, 0.0, 0.4409], ["N", 0.6667, 0.3333, 0.4409], ["N", 0.8333, 0.6667, 0.4409], ["N", 0.8333, 0.1667, 0.4409], ["Ga", 0.0, 0.5, 0.397], ["Ga", 0.1667, 0.8333, 0.397], ["Ga", 0.0, 0.0, 0.397], ["Ga", 0.1667, 0.3333, 0.397], ["Ga", 0.3333, 0.6667, 0.397], ["Ga", 0.3333, 0.1667, 0.397], ["Ga", 0.5, 0.5, 0.397], ["Ga", 0.6667, 0.8333, 0.397], ["Ga", 0.5, 0.0, 0.397], ["Ga", 0.6667, 0.3333, 0.397], ["Ga", 0.8333, 0.6667, 0.397], ["Ga", 0.8333, 0.1667, 0.397], ["N", 0.1667, 0.6667, 0.3826], ["N", 0.3333, 1.0, 0.3826], ["N", 0.1667, 0.1667, 0.3826], ["N", 0.3333, 0.5, 0.3826], ["N", 0.5, 0.8333, 0.3826], ["N", 0.5, 0.3333, 0.3826], ["N", 0.6667, 0.6667, 0.3826], ["N", 0.8333, 1.0, 0.3826], ["N", 0.6667, 0.1667, 0.3826], ["N", 0.8333, 0.5, 0.3826], ["N", 0.0, 0.8333, 0.3826], ["N", 1.0, 0.3333, 0.3826], ["H", 0.3333, 1.0, 0.3597], ["H", 0.1667, 0.1667, 0.3597], ["H", 0.3333, 0.5, 0.3597], ["H", 0.5, 0.8333, 0.3597], ["H", 0.6667, 0.6667, 0.3597], ["H", 0.6667, 0.1667, 0.3597], ["H", 0.8333, 0.5, 0.3597], ["H", 0.0, 0.8333, 0.3597], ["H", 1.0, 0.3333, 0.3597], ["Ga", 0.9931, 0.5003, 1.0], ["Ga", 0.1652, 0.8337, 0.9984], ["Ga", 0.9994, 0.9985, 0.0005], ["Ga", 0.1579, 0.331, 0.999], ["Ga", 0.3309, 0.667, 0.0009], ["Ga", 0.3279, 0.1658, 0.0009], ["Ga", 0.4973, 0.5001, 0.0067], ["Ga", 0.667, 0.8407, 0.9978], ["Ga", 0.4952, 0.9984, 0.9981], ["Ga", 0.663, 0.3347, 0.9988], ["Ga", 0.8332, 0.6684, 0.0007], ["Ga", 0.8288, 0.1676, 0.0004], ["N", 0.1621, 0.6663, 0.014], ["N", 0.3314, 0.9992, 0.0141], ["N", 0.162, 0.168, 0.0147], ["N", 0.3285, 0.4974, 0.0142], ["N", 0.5005, 0.8347, 0.014], ["N", 0.4963, 0.3327, 0.0147], ["N", 0.6644, 0.6711, 0.0134], ["N", 0.8333, 0.0019, 0.0141], ["N", 0.6599, 0.1666, 0.0136], ["N", 0.8276, 0.5005, 0.015], ["N", 0.0002, 0.832, 0.015], ["N", 0.994, 0.3349, 0.015], ["Ga", 0.1652, 0.6669, 0.0579], ["Ga", 0.3333, 0.999, 0.0578], ["Ga", 0.1656, 0.1669, 0.0582], ["Ga", 0.3307, 0.4992, 0.0588], ["Ga", 0.5009, 0.8344, 0.0578], ["Ga", 0.4999, 0.3316, 0.0589], ["Ga", 0.6682, 0.6694, 0.0585], ["Ga", 0.8337, 0.0006, 0.0579], ["Ga", 0.6653, 0.1663, 0.0576], ["Ga", 0.8329, 0.4998, 0.0583], ["Ga", 0.0011, 0.8334, 0.0583], ["Ga", 0.9989, 0.3336, 0.0582], ["N", 0.0, 0.5, 0.0727], ["N", 0.1667, 0.8333, 0.0727], ["N", 0.0, 0.0, 0.0727], ["N", 0.1667, 0.3333, 0.0727], ["N", 0.3333, 0.6667, 0.0727], ["N", 0.3333, 0.1667, 0.0727], ["N", 0.5, 0.5, 0.0727], ["N", 0.6667, 0.8333, 0.0727], ["N", 0.5, 0.0, 0.0727], ["N", 0.6667, 0.3333, 0.0727], ["N", 0.8333, 0.6667, 0.0727], ["N", 0.8333, 0.1667, 0.0727], ["Ga", 0.0, 0.5, 0.1167], ["Ga", 0.1667, 0.8333, 0.1167], ["Ga", 0.0, 0.0, 0.1167], ["Ga", 0.1667, 0.3333, 0.1167], ["Ga", 0.3333, 0.6667, 0.1167], ["Ga", 0.3333, 0.1667, 0.1167], ["Ga", 0.5, 0.5, 0.1167], ["Ga", 0.6667, 0.8333, 0.1167], ["Ga", 0.5, 0.0, 0.1167], ["Ga", 0.6667, 0.3333, 0.1167], ["Ga", 0.8333, 0.6667, 0.1167], ["Ga", 0.8333, 0.1667, 0.1167], ["N", 0.1667, 0.6667, 0.1311], ["N", 0.3333, 1.0, 0.1311], ["N", 0.1667, 0.1667, 0.1311], ["N", 0.3333, 0.5, 0.1311], ["N", 0.5, 0.8333, 0.1311], ["N", 0.5, 0.3333, 0.1311], ["N", 0.6667, 0.6667, 0.1311], ["N", 0.8333, 1.0, 0.1311], ["N", 0.6667, 0.1667, 0.1311], ["N", 0.8333, 0.5, 0.1311], ["N", 0.0, 0.8333, 0.1311], ["N", 1.0, 0.3333, 0.1311], ["Ga", 0.1667, 0.6667, 0.1751], ["Ga", 0.3333, 1.0, 0.1751], ["Ga", 0.1667, 0.1667, 0.1751], ["Ga", 0.3333, 0.5, 0.1751], ["Ga", 0.5, 0.8333, 0.1751], ["Ga", 0.5, 0.3333, 0.1751], ["Ga", 0.6667, 0.6667, 0.1751], ["Ga", 0.8333, 1.0, 0.1751], ["Ga", 0.6667, 0.1667, 0.1751], ["Ga", 0.8333, 0.5, 0.1751], ["Ga", 0.0, 0.8333, 0.1751], ["Ga", 1.0, 0.3333, 0.1751], ["N", 0.0, 0.5, 0.1894], ["N", 0.1667, 0.8333, 0.1894], ["N", 0.0, 0.0, 0.1894], ["N", 0.1667, 0.3333, 0.1894], ["N", 0.3333, 0.6667, 0.1894], ["N", 0.3333, 0.1667, 0.1894], ["N", 0.5, 0.5, 0.1894], ["N", 0.6667, 0.8333, 0.1894], ["N", 0.5, 0.0, 0.1894], ["N", 0.6667, 0.3333, 0.1894], ["N", 0.8333, 0.6667, 0.1894], ["N", 0.8333, 0.1667, 0.1894], ["Ga", 0.0, 0.5, 0.2334], ["Ga", 0.1667, 0.8333, 0.2334], ["Ga", 0.0, 0.0, 0.2334], ["Ga", 0.1667, 0.3333, 0.2334], ["Ga", 0.3333, 0.6667, 0.2334], ["Ga", 0.3333, 0.1667, 0.2334], ["Ga", 0.5, 0.5, 0.2334], ["Ga", 0.6667, 0.8333, 0.2334], ["Ga", 0.5, 0.0, 0.2334], ["Ga", 0.6667, 0.3333, 0.2334], ["Ga", 0.8333, 0.6667, 0.2334], ["Ga", 0.8333, 0.1667, 0.2334], ["N", 0.1667, 0.6667, 0.2478], ["N", 0.3333, 1.0, 0.2478], ["N", 0.1667, 0.1667, 0.2478], ["N", 0.3333, 0.5, 0.2478], ["N", 0.5, 0.8333, 0.2478], ["N", 0.5, 0.3333, 0.2478], ["N", 0.6667, 0.6667, 0.2478], ["N", 0.8333, 1.0, 0.2478], ["N", 0.6667, 0.1667, 0.2478], ["N", 0.8333, 0.5, 0.2478], ["N", 0.0, 0.8333, 0.2478], ["N", 1.0, 0.3333, 0.2478], ["H", 0.3333, 1.0, 0.2707], ["H", 0.1667, 0.1667, 0.2707], ["H", 0.3333, 0.5, 0.2707], ["H", 0.5, 0.8333, 0.2707], ["H", 0.6667, 0.6667, 0.2707], ["H", 0.6667, 0.1667, 0.2707], ["H", 0.8333, 0.5, 0.2707], ["H", 0.0, 0.8333, 0.2707], ["H", 1.0, 0.3333, 0.2707], ["Zr", 0.3599, 0.9947, 0.7041], ["O", 0.892, 0.534, 0.7811], ["O", 0.1894, 0.314, 0.6701], ["O", 0.3279, 0.1422, 0.6729], ["O", 0.8611, 0.2179, 0.8474], ["O", 0.888, 0.6964, 0.9025], ["O", 0.031, 0.0104, 0.6717], ["Zr", 0.9203, 0.1579, 0.8087], ["O", 0.3077, 0.1574, 0.9608], ["O", 0.6781, 0.8358, 0.673], ["O", 0.3241, 0.1635, 0.7822], ["O", 0.2405, 0.0259, 0.846], ["Zr", 0.2587, 0.5128, 0.8041], ["O", 0.1135, 0.4972, 0.7255], ["Nb", 0.7978, 0.6099, 0.8661], ["O", 0.9685, 0.7497, 0.8452], ["Zr", 0.7739, 0.5023, 0.6901], ["O", 0.6861, 0.6857, 0.8499], ["O", 0.1742, 0.3731, 0.8373], ["O", 0.3395, 0.2936, 0.7244], ["Zr", 0.3015, 0.7759, 0.9303], ["O", 0.8279, 0.6738, 0.9594], ["O", 0.5312, 0.0873, 0.7307], ["Zr", 0.1874, 0.0218, 0.9328], ["O", 0.0026, 0.9643, 0.9601], ["O", 0.5124, 0.1699, 0.8423], ["Zr", 0.7484, 0.2849, 0.8732], ["O", 0.8857, 0.4186, 0.9042], ["O", 0.9534, 0.0316, 0.843], ["Zr", 0.9734, 0.3331, 0.9352], ["O", 0.2849, 0.6348, 0.671], ["Zr", 0.5696, 0.7185, 0.8853], ["O", 0.9623, 0.6634, 0.7224], ["Zr", 0.6341, 0.0201, 0.7655], ["O", 0.6793, 0.4952, 0.73], ["O", 0.8503, 0.4882, 0.8442], ["Zr", 0.1945, 0.2266, 0.7635], ["O", 0.8652, 0.7889, 0.7933], ["Nb", 0.3887, 0.0969, 0.8785], ["O", 0.6821, 0.4385, 0.8883], ["Zr", 0.3672, 0.0515, 0.8083], ["O", 0.326, 0.6693, 0.9607], ["O", 0.0707, 0.1649, 0.7266], ["O", 0.8092, 0.2116, 0.7769], ["Zr", 0.9594, 0.4086, 0.7574], ["O", 0.1192, 0.3314, 0.9596], ["O", 0.4929, 0.9752, 0.9566], ["O", 0.0156, 0.0009, 0.9059], ["O", 0.4544, 0.6657, 0.8159], ["O", 0.1698, 0.6011, 0.8436], ["Nb", 0.6735, 0.8243, 0.7142], ["O", 0.5106, 0.6433, 0.7158], ["O", 0.7534, 0.919, 0.8973], ["Zr", 0.0399, 0.9292, 0.8197], ["O", 0.8115, 0.1701, 0.9591], ["O", 0.1836, 0.8463, 0.9564], ["O", 0.8161, 0.1702, 0.9042], ["O", 0.6584, 0.3649, 0.9586], ["Zr", 0.6487, 0.0109, 0.9281], ["Nb", 0.1934, 0.486, 0.8747], ["Zr", 0.8262, 0.649, 0.7589], ["O", 0.0443, 0.0762, 0.7905], ["O", 0.5727, 0.1298, 0.8965], ["O", 0.8358, 0.1591, 0.67], ["O", 0.4734, 0.9725, 0.7908], ["O", 0.7379, 0.9745, 0.8032], ["O", 0.5102, 0.0204, 0.6725], ["Zr", 0.4913, 0.4848, 0.7384], ["O", 0.1672, 0.8269, 0.6729], ["Nb", 0.1597, 0.6369, 0.6975], ["Nb", 0.1872, 0.1803, 0.6945], ["O", 0.7178, 0.0125, 0.722], ["O", 0.6022, 0.4969, 0.6703], ["Zr", 0.9377, 0.1026, 0.8821], ["O", 0.6904, 0.3143, 0.6692], ["O", 0.1326, 0.5735, 0.7855], ["O", 0.3786, 0.5475, 0.8793], ["O", 0.0805, 0.3103, 0.8959], ["Zr", 0.6475, 0.7576, 0.8001], ["Zr", 0.838, 0.8338, 0.9309], ["O", 0.8308, 0.8092, 0.7256], ["O", 0.6043, 0.821, 0.7595], ["Zr", 0.7062, 0.1713, 0.6967], ["O", 0.0723, 0.3188, 0.7801], ["O", 0.1579, 0.8465, 0.8024], ["O", 0.6411, 0.6547, 0.9151], ["O", 0.1815, 0.9995, 0.719], ["O", 0.1782, 0.5971, 0.9057], ["O", 0.8677, 0.6979, 0.669], ["O", 0.2835, 0.9345, 0.9031], ["O", 0.9877, 0.5322, 0.6719], ["Zr", 0.0413, 0.6378, 0.8175], ["Zr", 0.0107, 0.8434, 0.6981], ["O", 0.2833, 0.8002, 0.7199], ["O", 0.341, 0.4372, 0.772], ["O", 0.7019, 0.8763, 0.9563], ["O", 0.3233, 0.1883, 0.8999], ["O", 0.4867, 0.8315, 0.9063], ["Zr", 0.7954, 0.5041, 0.9324], ["O", 0.9565, 0.4874, 0.9587], ["O", 0.6264, 0.5938, 0.7744], ["O", 0.8216, 0.3499, 0.7221]]}, "definitions": "The barrier for holes is the channel's valence edge less the insulator's, and that for electrons is the insulator's conduction edge less the channel's. By our own rule, the glass's valence edge passes over one filled level for every 20 anions, which in oxides usually puts it 0.2 to 0.7 eV under the highest, and with nitrogen can put it further. Its conduction edge passes over up to as many empty levels that are spread over fewer than ten atoms.", "run_times": ["r²SCAN and HSE06 on the channel's crystal (4 atoms): 11 s on 16 vCPUs (Intel Xeon).", "melt, quench and vibrations of the glass with PET-MAD, 6 runs (93 atoms): 754 to 887 s each on 4 vCPUs (Intel Xeon).", "r²SCAN relaxation of the glass in the DFT code, 6 runs (93 atoms): 118 to 529 s each on 16 vCPUs (AMD EPYC, Intel Xeon).", "levels of the glass in the DFT code, once with HSE06 and twice with dielectric-dependent PBE0, 6 runs (93 atoms): 171 to 803 s each on 16 vCPUs (AMD EPYC, Intel Xeon).", "melt and quench of the insulator on the channel with PET-MAD, 10 runs (270 atoms): 630 to 1,645 s each on 16 vCPUs (AMD EPYC, Intel Xeon).", "r²SCAN relaxation of the stack in the DFT code, 10 runs (360 atoms): 341 to 605 s each on 16 vCPUs (AMD EPYC, Intel Xeon)."]}